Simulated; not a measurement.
{"formula": "MnGa2O4", "space_group": "C2/m", "property": "altermagnetism and spin splitting", "method": {"name": "r²SCAN+U (U = 1.7 eV on Mn)", "program": "dft", "known_error": "Its classing of a given order agreed with a second analysis for all 137 antiferromagnets in our tests, so it is as sure as the calculated order and structure."}, "notes": ["The remaining notes are on the crystal's structure and ground state.", "In our tests on oxides of divalent Mn or Ni, the gap in r²SCAN with a U was mostly too narrow, by up to 1.8 eV.", "r²SCAN+U can choose the wrong magnetic order, or give one to a crystal that really has none."], "values": {"is_altermagnet": false, "largest_spin_moment_within_a_sphere_μB": 4.24}, "measured": ["Measured on MnGa2O4 (spinel, Fd-3m): ordered moment 3.6 μB (for Mn, Mn2+ on tetrahedral A sites, neutron diffraction)."], "structure": {"cell": {"a": 11.183, "b": 2.985, "c": 5.005, "beta": 115.3}, "sites": [["Mn", "2a", 0, 0, 0], ["Ga", "4i", 0.2809, 0, 0.286], ["O", "4i", 0.1422, 0, 0.4578], ["O", "4i", 0.3522, 0, 0.0039]], "relaxed_in": "r²SCAN+U (U = 1.7 eV on Mn)", "starting_structure": "a calculated one from the Alexandria database"}, "ground_state": {"method": "r²SCAN+U", "program": "dft", "energy_above_hull_meV_per_atom": 97, "magnetic_order": "antiferromagnetic"}, "notes_on_the_results": {"notes": ["In the calculated order, spins are opposed in all of the Mn–Mn pairs at 2.98 Å. The real crystal's pattern can be another.", "It isn't an altermagnet, since a translation takes one spin's atoms to the other's, which makes the two spins' bands the same at every k-point. None of the orders that were searched is one.", "The remaining notes are on the crystal's structure and ground state.", "The crystal lies 97 meV per atom above another structure of this formula, one built by analogy with a form of CoGa₂O₄, in space group Fd-3m."]}}